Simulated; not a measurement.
{"formula": "Ni3S4", "space_group": "Fd-3m", "property": "relaxed structure and ground state", "method": {"name": "OFR2", "program": "VASP 6.6.1", "in_general": "The crystal is relaxed with density functional theory in VASP, a plane-wave PAW code, using OFR2, a meta-GGA functional that takes the density's Laplacian in place of the orbitals' kinetic energy, with spin. DFT starts from a learned potential's guess (PET-MAD or PET-OMat) where that lies near the starting structure, and from the starting structure too where the guess goes far. A few collinear magnetic orders are tried wherever a moment survives, and the relaxation keeps the starting symmetry unless such an order lowers it. All this is at 0 K, for perfectly ordered crystals, without zero-point energy, spin–orbit coupling, a Hubbard U or long-range dispersion forces. VASP gives the energies, forces and stresses, and our own optimiser moves the atoms and the cell, with the stress corrected for the finite cutoff. In our tests 14 of 17 magnets with up to four atoms gave a result, for 4 to 38 core-hours each, and most larger ones hadn't after three hours on 16 CPUs. Its stress missed its energy's slope by enough to move the volumes of elemental H, Mn and Fe by 4 to 5%, and its forces on Zr were noisy by up to 0.08 eV/Å. Two elements that it doesn't take here converged in it to energies that seem too low by over 0.1 eV per atom, and a compound could do the same.", "caveats": ["In our tests this functional took one or more elements, which it isn't run on, to energies that seem too low by over 0.1 eV per atom. A compound could do the same."]}, "values": {"volume_Å3_per_atom": 14.67, "density_g_per_cm3": 4.92, "formation_energy_eV_per_atom": -0.474, "band_gap_eV": 0.0, "magnetic_order": "none"}, "structure": {"origin_choice": 2, "cell": {"a": 9.366}, "sites": [["Ni", "8a", 0.125, 0.125, 0.125], ["Ni", "16d", 0.5, 0.5, 0.5], ["S", "32e", 0.2583, 0.2583, 0.2583]], "relaxed_in": "OFR2", "starting_structure": "a measured one from the Crystallography Open Database", "before_relaxation": {"space_group": "Fd-3m", "origin_choice": 2, "cell": {"a": 9.457}, "sites": [["Ni", "8a", 0.125, 0.125, 0.125], ["Ni", "16d", 0.5, 0.5, 0.5], ["S", "32e", 0.26, 0.26, 0.26]]}}, "measured": ["Measured at an unlisted temperature: a = 9.457 Å (Arkiv for Mineralogi och Geologi 24, 1, 1947; COD 9009863). Cells that old were often given in kX units, and so may be 0.2% too short. The relaxed volume is 2.9% smaller. In the measured cell, the relaxed fractional coordinates put every atom within 0.03 Å of its measured place."], "notes_on_the_results": {"notes": ["Relaxed Ni₃S₄: space group Fd-3m, 14 atoms in the primitive cell, 14.67 Å³ per atom, 4.92 g/cm³", "Neighbours: Ni1 has 4 S at 2.16 Å [NiS₄ tetrahedron]. Ni2 has 6 S at 2.27 Å [NiS₆ octahedron, angles 86 to 94°]. S has 4 Ni (1 at 2.16 and 3 at 2.27 Å). The shortest Ni–Ni distance is 3.31 Å.", "Formation energy: −0.474 eV per atom, from ferromagnetic fcc Ni (space group Fm-3m) and orthorhombic S₈ (space group Fddd).", "Magnetism: no moments. No lower state came from starting with parallel or opposed spins.", "Band gap (OFR2): none, so it is a metal. The density of states at the Fermi level, averaged over about 0.1 eV, is 0.60 per eV per atom."]}, "run_times": {"this_calculation": ["VASP, OFR2 single point, 9 runs (14 atoms): from 2.1 min (5×5×5 k-mesh, light settings) to 6.6 min (6×6×6 k-mesh) on 4 vCPUs, summing to 47 min.", "VASP, OFR2 single point, 8 runs (spin-polarised): from 2.4 min (14 atoms, 5×5×5 k-mesh, light settings) to 18 min (28 atoms, 64 k-points, light settings) on 16 vCPUs, summing to 57 min.", "The learned potential PET-OMat, finite-difference Hessian to precondition DFT's relaxation (14 atoms): 12 s on 4 vCPUs (AMD EPYC).", "VASP, OFR2 relaxation (14 atoms, 5×5×5 k-mesh, 3 steps): 2.5 min on 16 vCPUs (Intel Xeon).", "VASP, OFR2 single point with band energies (14 atoms, 6×6×6 k-mesh, bands at 29 k-points): 4.5 min on 16 vCPUs (AMD EPYC).", "Together these used 20 vCPU-hours."]}}